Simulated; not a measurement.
{"formula": "Cs2HgS2", "space_group": "Pbam", "property": "refractive index and optical absorption", "method": {"name": "r²SCAN+rVV10 by independent particles, moved to HSE06's gap, without excitons, local fields, phonons or spin–orbit coupling", "program": "dft", "known_error": "In our tests on 54 crystals with direct gaps over 1.2 eV, it missed the refractive index measured below the gap by 3% on average, while Abbe numbers were about a quarter too high, and absorption near the edge was often only half the measured."}, "notes": ["If p, d or f levels of Hg form a band edge, spin–orbit coupling mixes them, which can brighten a weak or forbidden transition, though not one that parity forbids, and can shrink the spread between polarisations.", "The onsets share the error of HSE06's gap. In our tests on 150 semiconductors to which it gave 1 to 4 eV, HSE06 missed the measured gap by 0.3 eV on average, and was up to about 1 eV too narrow in ionic ones.", "The remaining notes are on the crystal's structure and ground state.", "The gap in r²SCAN+rVV10 is typically 20 to 30% too narrow, by our tests."], "values": {"refractive_index_at_long_wavelengths": 2.0, "electronic_permittivity": 4.0, "refractive_index_at_589_nm": 2.09, "refractive_index_at_589_nm_by_polarisation": {"along a": 2.34, "along b": 2.0, "along c": 1.89}, "birefringence_at_long_wavelengths": 0.375, "birefringence_at_589_nm": 0.455, "abbe_number": 15, "onset_of_direct_absorption_at_1_per_μm_eV": 3.66, "onset_above_band_gap_eV": 0.37, "onset_of_direct_absorption_at_10_per_μm_eV": 3.91, "direct_absorption_at_589_nm_per_μm": 0, "efficiency_of_an_ideal_solar_cell_0.5_μm_thick_by_direct_absorption_percent": 0.8}, "structure": {"cell": {"a": 7.926, "b": 10.108, "c": 4.529}, "sites": [["Cs", "4g", 0.1044, 0.3325, 0], ["Hg", "2b", 0, 0, 0.5], ["S", "4h", 0.2336, 0.5925, 0.5]], "relaxed_in": "r²SCAN+rVV10", "starting_structure": "a guess, made by putting other elements into another crystal's structure, and relaxing or resizing it with learned potentials"}, "ground_state": {"method": "r²SCAN+rVV10", "program": "dft", "energy_above_hull_meV_per_atom": 0, "magnetic_order": "none"}, "notes_on_the_results": {"notes": ["Every transition is moved up by 0.69 eV, which makes the least direct gap 3.34 eV, as in HSE06. The band gap in HSE06 is 3.29 eV, and without phonons nothing is absorbed between the two.", "The transition across r²SCAN+rVV10's least direct gap, at Γ, is forbidden or nearly so: its Kane energy 2|p|²/m is under 0.01 eV. The first transition at that point whose mean Kane energy is 1 eV or more lies 1.04 eV higher.", "Direct absorption that is under 1 per μm, but can still matter in a thick piece, begins at the least direct gap of 3.34 eV.", "Some polarisation reaches 1 per μm at 3.52 eV, and at 3.70 eV all of them do, a spread of 0.19 eV. By axis, it is first reached at 3.68 eV along a, 3.70 eV along b and 3.52 eV along c.", "Up to 10 eV, the mean ε₂, smoothed by 0.1 eV, has peaks of 3.7 at 4.1 eV, 6.3 at 5.4 eV, 4.9 at 6.0 eV and 4.5 at 7.0 eV."]}, "run_times": {"this_property": ["HSE06 single point with band energies (10 atoms, 45 k-points, bands at 11 k-points): 31 s on 16 vCPUs (Intel Xeon).", "r²SCAN+rVV10 single point with independent-particle optics (10 atoms, 54 k-points, 112 bands, k·p interpolation between the k-points): 53 s on 4 vCPUs (Intel Xeon).", "r²SCAN+rVV10 single point with independent-particle optics (10 atoms, 54 k-points, 1 k-point for the optics, 25 empty bands): 27 s on 4 vCPUs (Intel Xeon).", "Together these used 14 vCPU-minutes."]}}